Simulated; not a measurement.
{"formula": "NaAuS4O14", "space_group": "P2_1/c", "property": "Bader charges", "method": {"name": "r²SCAN, with Bader's analysis of the density", "program": "our DFT code", "known_error": "In our tests on over 100 crystals, our DFT code's and VASP's mean charges of an element differed by 0.01 e in the median, and by about 0.3 e at most, in perchlorates, where our DFT code's match a calculation with all the electrons."}, "notes": ["Sites are numbered by element in the order of the structure's list, and are given only where an element's atoms differ by 0.05 e or more.", "A Bader charge is not an oxidation state: in a salt it's usually smaller, and in an alloy it also counts how the atoms share the space.", "Our own script averages the atoms' charges, and gives any maximum of the density on a bond between two like atoms of a non-metal or metalloid to those atoms.", "The values leave out spin–orbit coupling.", "The remaining notes are on the crystal's structure and ground state.", "In our tests on compounds of Rh, Ir, Pd, Pt or Au with oxygen or a halogen, the gap in r²SCAN was typically 30 to 50% narrower than HSE06's, which may itself be too wide."], "values": {"mean_charges_e": {"Na": 0.92, "Au": 1.33, "S": 3.95, "O": -1.29}, "charges_of_unlike_sites_e": {"O1": -1.36, "O2": -1.26, "O3": -1.36, "O4": -1.18, "O5": -1.16, "O6": -1.34, "O7": -1.38}, "mean_basin_volumes_Å3": {"Na": 8.5, "Au": 18.5, "S": 3.9, "O": 17.0}}, "structure": {"cell": {"a": 5.423, "b": 12.017, "c": 9.883, "beta": 113.67}, "sites": [["Na", "2a", 0, 0, 0], ["Au", "2d", 0.5, 0, 0.5], ["S", "4e", 0.2857, 0.0357, 0.7403], ["S", "4e", 0.351, 0.2259, 0.5821], ["O", "4e", 0.0714, 0.0015, 0.7795], ["O", "4e", 0.1853, 0.1559, 0.6635], ["O", "4e", 0.1813, 0.1805, 0.0233], ["O", "4e", 0.2765, 0.538, 0.1128], ["O", "4e", 0.3229, 0.1497, 0.4529], ["O", "4e", 0.3784, 0.7387, 0.8148], ["O", "4e", 0.4493, 0.5481, 0.6482]], "relaxed_in": "r²SCAN", "starting_structure": "a measured one from the Crystallography Open Database"}, "ground_state": {"method": "r²SCAN", "program": "our DFT code", "energy_above_hull_meV_per_atom": 0, "magnetic_order": "none"}, "notes_on_the_results": {"notes": ["The basins leave out 5% of the cell, where the density is under 0.001 electrons per bohr³."]}, "run_times": {"this_property": ["Our DFT code, r²SCAN single point with Bader charges (40 atoms, 72 k-points): 41 s on 16 vCPUs (AMD EPYC)."]}}